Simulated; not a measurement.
{"formula": "Ba2Rh2Ga3", "space_group": "P2_1/c", "property": "orbital make-up of the electronic states", "method": {"name": "r²SCAN, with Löwdin's projections of the states", "program": "our DFT code", "known_error": "In our tests on 61 crystals, our DFT code and VASP agreed within 0.05 eV on a centre and 1 point on a share nine times in ten, but another choice of orbitals often changes a share by 10 to 60% of itself, and typically moves a centre by 0.1 eV, or by 0.3 for an early metal's d and 0.7 for a metal's p."}, "notes": ["Our DFT code projects the states on free atoms' orbitals, made orthogonal by Löwdin's method, and our own script averages over energy, so counts and shares are approximate.", "A shell's centre is the mean energy of the middle 80% of its filled states, over all its element's atoms, and its marks are the means around their 10% and 90% points. Its count includes its share of the bonds, so a formally empty shell has one too.", "Energies are from the Fermi level, and states are counted down to −12 eV, or −17 for Ba 5p, Ga 4s and Ga 4p. A shell may have gaps between its marks, so its centre is a mean and needn't be a level. Weight in a distant band can pull a mark far out, and the centre too.", "Densities of states are of both spins, and are converged to about 5%, except beside narrow peaks and in dips. Those at the Fermi level are averaged over about 0.1 eV, so beside a steep edge they take in its tail.", "The rest of the states lies in shells that aren't named, such as most elements' outer s, or in no orbital, as between the atoms. Most metals' empty p shells aren't projected on, so their neighbours' counts and shares take in part of that weight.", "The empty d shell of Ba is projected on for the shares, and not for the counts.", "The d shell of Ba is wide enough to take in part of the neighbours' states, so its weight at the Fermi level can be too high.", "These states are calculated without spin–orbit coupling, which would split Ba 5p."], "values": {"filled_shells": {"Ba 5p": {"electrons_per_atom": 5.9, "centre_eV": -13.98, "lower_mark_eV": -14.3, "upper_mark_eV": -13.6}, "Rh 4d": {"electrons_per_atom": 8.5, "centre_eV": -2.51, "lower_mark_eV": -3.9, "upper_mark_eV": -1.4}, "Ga 4s": {"electrons_per_atom": 1.4, "centre_eV": -6.26, "lower_mark_eV": -7.3, "upper_mark_eV": -3.1}, "Ga 4p": {"electrons_per_atom": 2.3, "centre_eV": -2.18, "lower_mark_eV": -5.6, "upper_mark_eV": -0.4}}, "states_at_the_fermi_level_per_eV_per_atom": 0.62, "mean_states_per_eV_per_atom_in_ranges_from_the_fermi_level": {"−1.5 to 0 eV": 0.5, "−0.3 to 0 eV": 0.47, "0 to 0.3 eV": 0.61, "0 to 1.5 eV": 0.63}, "shares_at_the_fermi_level_percent": {"Ga 4p": 38, "Ba 5d": 31, "Rh 4d": 20, "Ga 4s": 3, "the rest": 7}, "states_at_the_fermi_level_per_eV_per_atom_of_its_element": {"Ba 5d": 0.69, "Rh 4d": 0.44, "Ga 4s": 0.047, "Ga 4p": 0.56}}, "structure": {"cell": {"a": 6.663, "b": 6.554, "c": 8.694, "beta": 108.33}, "sites": [["Ba", "4e", 0.211, 0.0956, 0.3916], ["Rh", "4e", 0.3497, 0.6156, 0.5658], ["Ga", "2a", 0, 0, 0], ["Ga", "4e", 0.392, 0.6431, 0.2913]], "relaxed_in": "r²SCAN", "starting_structure": "a calculated one from the Alexandria database"}, "ground_state": {"method": "r²SCAN", "program": "our DFT code", "energy_above_hull_meV_per_atom": 50, "magnetic_order": "none"}, "notes_on_the_results": {"notes": ["Within 1.5 eV of the Fermi level the density of states, per eV and atom and averaged over about 0.1 eV, is highest (0.86) at +1.00 eV. Within 1.5 eV of the Fermi level it is lowest (0.28) at −0.30 eV."]}, "run_times": {"this_property": ["Our DFT code, r²SCAN single point with density of states, 2 runs (14 atoms, 180 k-points, 880-point k-mesh for the density of states): 74 to 86 s each on 16 vCPUs (AMD EPYC).", "Of these, the runs added for the analysis of the shells (methods run: r²SCAN) used 20 vCPU-minutes.", "Of these, the runs added for the analysis of the Fermi level (methods run: r²SCAN) used 23 vCPU-minutes.", "A calculation may also rest on runs that weren't added for it."]}}